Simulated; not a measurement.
{"formula": "Au7Zn2Al2", "space_group": "Imm2", "property": "orbital make-up of the electronic states", "method": {"name": "r²SCAN, with Löwdin's projections of the states", "program": "our DFT code", "known_error": "In our tests on 61 crystals, our DFT code and VASP agreed within 0.05 eV on a centre and 1 point on a share nine times in ten, but another choice of orbitals often changes a share by 10 to 60% of itself, and typically moves a centre by 0.1 eV, or by 0.3 for an early metal's d and 0.7 for a metal's p."}, "notes": ["Our DFT code projects the states on free atoms' orbitals, made orthogonal by Löwdin's method, and our own script averages over energy, so counts and shares are approximate.", "A shell's centre is the mean energy of the middle 80% of its filled states, over all its element's atoms, and its marks are the means around their 10% and 90% points. Its count includes its share of the bonds, so a formally empty shell has one too.", "In our tests against measurement (in arXiv:1505.05245 and arXiv:2007.11150), r²SCAN put the d states of Zn and Cd 1.6 to 3.2 eV too high.", "Energies are from the Fermi level, and states are counted down to −12 eV, or −17 for Zn 3d and Al 3p. A shell may have gaps between its marks, so its centre is a mean and needn't be a level. Weight in a distant band can pull a mark far out, and the centre too.", "Densities of states are of both spins, and are converged to about 5%, except beside narrow peaks and in dips. Those at the Fermi level are averaged over about 0.1 eV, so beside a steep edge they take in its tail.", "These states are calculated without spin–orbit coupling, which would split Au 5d."], "caution": "Some of these results are doubtful; see the notes after them.", "structure": {"cell": {"a": 4.285, "b": 12.049, "c": 7.065}, "sites": [["Au", "2a", 0, 0, 0], ["Au", "4d", 0, 0.1354, 0.3407], ["Au", "4d", 0, 0.3417, 0.5535], ["Au", "4d", 0, 0.3527, 0.1313], ["Zn", "2a", 0, 0, 0.6365], ["Zn", "2b", 0, 0.5, 0.8306], ["Al", "4d", 0, 0.2021, 0.8438]], "relaxed_in": "r²SCAN", "starting_structure": "a calculated one from the Alexandria database"}, "values": {"filled_shells": {"Au 5d": {"electrons_per_atom": 9.7, "centre_eV": -5.14, "lower_mark_eV": -7.0, "upper_mark_eV": -3.4}, "Zn 3d": {"electrons_per_atom": 10.0, "centre_eV": -7.88, "lower_mark_eV": -8.2, "upper_mark_eV": -6.7}, "Al 3p": {"electrons_per_atom": 2.7, "centre_eV": -4.55, "lower_mark_eV": -8.2, "upper_mark_eV": -0.8}}, "states_at_the_fermi_level_per_eV_per_atom": 0.23, "mean_states_per_eV_per_atom_in_ranges_from_the_fermi_level": {"−1.5 to 0 eV": 0.28, "−0.3 to 0 eV": 0.23, "0 to 0.3 eV": 0.23, "0 to 1.5 eV": 0.25}, "shares_at_the_fermi_level_percent": {"Al 3p": 25, "Au 5d": 18, "the rest": 56}, "states_at_the_fermi_level_per_eV_per_atom_of_its_element": {"Au 5d": 0.066, "Zn 3d": 0.006, "Al 3p": 0.33}}, "ground_state": {"method": "r²SCAN", "program": "our DFT code", "energy_above_hull_meV_per_atom": 37, "magnetic_order": "none"}, "notes_on_the_results": {"notes": ["Within 1.5 eV of the Fermi level the density of states, per eV and atom and averaged over about 0.1 eV, is highest (0.32) at the lower end of that range. Within 1.5 eV of the Fermi level it is lowest (0.22) at +0.90 eV.", "The rest of the states lies in shells that aren't named, such as most elements' outer s, or in no orbital, as between the atoms. At the Fermi level it is so large that the named shells are a poor description. Most metals' empty p shells aren't projected on, so their neighbours' counts and shares take in part of that weight."]}, "run_times": {"this_property": ["Our DFT code, r²SCAN single point with density of states (11 atoms, 9×9×9 k-mesh, 16×16×16 k-mesh for the density of states): 1.9 min on 16 vCPUs (AMD EPYC)."]}}